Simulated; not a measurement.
{"formula": "BaTiF6", "space_group": "R-3m", "property": "Seebeck coefficient against doping and temperature", "of": {"carriers": "electrons"}, "method": {"name": "Boltzmann equation at a constant relaxation time, on r²SCAN's bands with spin–orbit coupling", "program": "The DFT code and BoltzTraP2 26.3.1"}, "notes": ["BoltzTraP2 interpolated the bands from 69 k-points that symmetry leaves distinct, and misses further points near the edges by about 1 meV.", "Each mass is that of one parabolic band with as many electrons and the same conductivity or Seebeck coefficient.", "The values without an axis are for grains of all orientations side by side.", "While one sign of carrier conducts, the coefficient depends on how the relaxation time changes with energy, and not on its length. The second set of values has scattering in proportion to the density of states, which in doped crystals missed measurements by more, nearly always falling short, and sometimes had the wrong sign.", "Doping only moves the Fermi level in the static crystal's bands, which is crude at 10²¹ per cm³. Phonon drag and polarons are left out, and whether the crystal can be so doped or so heated isn't calculated.", "The remaining notes are on the crystal's structure and ground state.", "The gap of a halide in r²SCAN is typically 25 to 35% too narrow, by our tests."], "caution": "Some of these results are doubtful; see the notes after them.", "values": {"net_doping_per_cm3": [1e+18, 1e+19, 1e+20, 1e+21], "seebeck_coefficient_microvolt_per_K": {"300 K": [-784, -586, -388, -192], "600 K": [-852, -653, -455, -256], "900 K": [-880, -681, -483, -283]}, "seebeck_coefficient_with_scattering_by_density_of_states_microvolt_per_K": {"300 K": [-732, -534, -336, -142], "600 K": [-819, -620, -422, -223], "900 K": [-856, -658, -459, -259]}, "seebeck_coefficient_by_axis_microvolt_per_K": {"a": {"300 K": [-783, -585, -387, -191], "600 K": [-850, -652, -453, -254], "900 K": [-879, -680, -482, -282]}, "c": {"300 K": [-787, -588, -390, -195], "600 K": [-854, -656, -458, -258], "900 K": [-882, -683, -485, -285]}}, "conductivity_over_relaxation_time_1e18_per_ohm_m_s": {"300 K": [0.0024, 0.024, 0.24, 2.1], "600 K": [0.00082, 0.0082, 0.081, 0.76], "900 K": [0.00043, 0.0043, 0.043, 0.41]}, "conductivity_over_relaxation_time_by_axis_1e18_per_ohm_m_s": {"a": {"300 K": [0.0025, 0.025, 0.25, 2.1], "600 K": [0.00084, 0.0084, 0.083, 0.78], "900 K": [0.00044, 0.0044, 0.044, 0.42]}, "c": {"300 K": [0.0022, 0.022, 0.22, 1.9], "600 K": [0.00078, 0.0078, 0.077, 0.72], "900 K": [0.00042, 0.0042, 0.041, 0.4]}}, "fermi_level_above_the_conduction_band_bottom_eV": {"300 K": [-0.19, -0.13, -0.07, 0.0], "600 K": [-0.45, -0.33, -0.21, -0.09], "900 K": [-0.72, -0.55, -0.37, -0.19]}, "conductivity_mass_in_electron_masses": {"300 K": [12, 12, 12, 14], "600 K": [34, 34, 35, 37], "900 K": [65, 65, 65, 68]}, "seebeck_mass_in_electron_masses": {"300 K": [9.5, 9.5, 9.5, 9.0], "600 K": [8.0, 8.0, 8.0, 7.7], "900 K": [6.6, 6.6, 6.6, 6.4]}, "highest_power_factor_over_relaxation_time_1e10_W_per_m_K2_s": {"300 K": 7.7, "600 K": 4.9, "900 K": 3.3}, "doping_at_that_power_factor_per_cm3": {"300 K": 1e+21, "600 K": 1e+21, "900 K": 1e+21}, "seebeck_coefficient_at_that_power_factor_microvolt_per_K": {"300 K": -195, "600 K": -256, "900 K": -283}, "gap_of_these_bands_eV": 5.05}, "structure": {"cell": {"a": 7.408, "c": 7.224}, "sites": [["Ba", "3a", 0, 0, 0], ["Ti", "3b", 0, 0, 0.5], ["F", "18h", 0.1163, 0.8837, 0.6562]], "relaxed_in": "r²SCAN", "starting_structure": "a calculated one from the Materials Project"}, "ground_state": {"method": "r²SCAN", "program": "dft", "energy_above_hull_meV_per_atom": 0, "magnetic_order": "none"}, "notes_on_the_results": {"notes": ["The electrons are so heavy that they may hop rather than move in bands, which the calculation assumes.", "The bands have a gap of 5.05 eV, against a gap of 5.05 eV without spin–orbit coupling.", "Within 0.3 eV of their bottom, the conduction bands have minima at the zone-boundary point k = (0.5, 0.5, 0) (3 valleys), at Γ (one valley, 0.11 eV higher) and at Γ (one valley, 0.15 eV higher). Here k is in the reciprocal axes of the conventional cell. Valleys with a barrier of under 15 meV between them count as one.", "The highest power factor is sought among the dopings of 10¹⁷ to 10²¹ per cm³ that give the coefficient the carriers' own sign, and leave the Fermi level within 0.5 eV of the gap. At 600 and 900 K it is still rising at one of those limits."], "on_the_method": {"known_error": "In our only tests with gaps over 1 eV in r²SCAN, on three oxides and TiCoSb, whose gaps reach 2.2 eV, it fell short of all 14 measured coefficients, typically by a third."}}, "run_times": {"this_property": ["r²SCAN+SOC single point with band energies, 2 runs (8 atoms, 100 k-points): 7 s (bands at 40 k-points) and 12 s (bands at 69 k-points) on 16 vCPUs (AMD EPYC).", "BoltzTraP2, band interpolation and Boltzmann transport (8 atoms, 11 bands, 69 irreducible k-points): 6 s on 4 vCPUs (AMD EPYC).", "BoltzTraP2, band interpolation and search for valleys (8 atoms, 11 bands, 69 irreducible k-points): 2 s on 4 vCPUs (AMD EPYC).", "Together these used 5.6 vCPU-minutes."]}}